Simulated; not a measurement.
{"formula": "Cs2TeBr6", "space_group": "Fm-3m", "property": "relaxed structure and ground state", "method": {"name": "SCAN", "program": "VASP 6.6.1", "in_general": "The crystal is relaxed with density functional theory in VASP, a plane-wave PAW code, using SCAN, a meta-GGA functional, with spin. DFT starts from a learned potential's guess (PET-MAD or PET-OMat) where that lies near the starting structure, and from the starting structure too where the guess goes far. A few collinear magnetic orders are tried wherever a moment survives, and the relaxation keeps the starting symmetry unless such an order lowers it. All this is at 0 K, for perfectly ordered crystals, without zero-point energy, spin–orbit coupling, a Hubbard U or long-range dispersion forces. VASP gives the energies, forces and stresses, and our own optimiser moves the atoms and the cell, with the stress corrected for the finite cutoff."}, "values": {"volume_Å3_per_atom": 36.97, "density_g_per_cm3": 4.36, "formation_energy_eV_per_atom": -1.25, "band_gap_eV": 2.14, "least_direct_gap_eV": 2.38, "magnetic_order": "none"}, "structure": {"cell": {"a": 11}, "sites": [["Cs", "8c", 0.25, 0.25, 0.25], ["Te", "4a", 0, 0, 0], ["Br", "24e", 0.2476, 0, 0]], "relaxed_in": "SCAN", "starting_structure": "a measured one from the Crystallography Open Database", "before_relaxation": {"space_group": "Fm-3m", "cell": {"a": 10.873}, "sites": [["Cs", "8c", 0.25, 0.25, 0.25], ["Te", "4a", 0, 0, 0], ["Br", "24e", 0.2486, 0, 0]]}}, "measured": ["Measured at an unlisted temperature: a = 10.873 Å (Zeitschrift für Naturforschung B 42, 1273, 1987; COD 7222860). The relaxed volume is 3.5% larger. In the measured cell, the relaxed fractional coordinates put every atom within 0.02 Å of its measured place."], "notes_on_the_results": {"notes": ["Relaxed Cs₂TeBr₆: space group Fm-3m, 9 atoms in the primitive cell, 36.97 Å³ per atom, 4.36 g/cm³", "Neighbours: Cs has 12 Br at 3.89 Å [CsBr₁₂ cuboctahedron]. Te has 6 Br at 2.72 Å [TeBr₆ octahedron]. Br has 1 Te at 2.72 Å and 4 Cs at 3.89 Å.", "Formation energy: −1.250 eV per atom, from bcc Cs (space group Im-3m), trigonal Te (space group P3_121) and solid Br₂ (space group Cmce).", "Magnetism: no moments survive from a start with parallel spins.", "Band gap (SCAN): 2.14 eV, indirect, from W to L. The least direct gap is 2.38 eV, at L."]}, "run_times": {"this_calculation": ["VASP, SCAN single point (9 atoms, 16 k-points, spin-polarised, light settings): 88 s on 4 vCPUs (AMD EPYC).", "The learned potential PET-OMat, finite-difference Hessian to precondition DFT's relaxation, 2 runs (9 atoms): 9 to 12 s each on 4 vCPUs (AMD EPYC).", "VASP, SCAN relaxation, 2 runs (9 atoms, 3 steps): 2.2 min (16 k-points) and 3.2 min (4×4×4 k-mesh) on 4 vCPUs (AMD EPYC).", "VASP, SCAN single point with band energies (9 atoms, 3×3×3 k-mesh, bands at 33 k-points): 4.0 min on 4 vCPUs (AMD EPYC).", "Together these used 45 vCPU-minutes."]}}